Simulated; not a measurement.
{"formula": "Cr2OSe", "space_group": "P2_1/m", "property": "Bader charges", "method": {"name": "r²SCAN, with Bader's analysis of the density", "program": "our DFT code", "known_error": "In our tests on over 100 crystals, our DFT code's and VASP's mean charges of an element differed by 0.01 e in the median, and by about 0.3 e at most, in perchlorates, where our DFT code's match a calculation with all the electrons."}, "notes": ["Sites are numbered by element in the order of the structure's list, and are given only where an element's atoms differ by 0.05 e or more.", "A Bader charge is not an oxidation state: in a salt it's usually smaller, and in an alloy it also counts how the atoms share the space.", "Our own script averages the atoms' charges, and gives any maximum of the density on a bond between two like atoms of a non-metal or metalloid to those atoms.", "The remaining notes are on the crystal's structure and ground state.", "r²SCAN can choose the wrong magnetic order, or give one to a crystal that really has none.", "r²SCAN puts the magnetic metals Cr, Fe and Co too low in energy beside many of their compounds, so this crystal's energy above the hull may be too high."], "caution": "The crystal's structure or ground state is in some doubt; see the notes after the results.", "structure": {"cell": {"a": 3.355, "b": 6.203, "c": 6.087, "beta": 104.39}, "sites": [["Cr", "2a", 0, 0, 0], ["Cr", "2e", 0.3191, 0.25, 0.5908], ["O", "2e", 0.9178, 0.25, 0.7922], ["Se", "2e", 0.6737, 0.25, 0.2616]], "relaxed_in": "r²SCAN", "starting_structure": "a calculated one from the Open Quantum Materials Database"}, "values": {"mean_charges_e": {"Cr": 1.26, "O": -1.35, "Se": -1.17}, "charges_of_unlike_sites_e": {"Cr1": 1.29, "Cr2": 1.23}, "mean_basin_volumes_Å3": {"Cr": 11.9, "O": 12.0, "Se": 25.5}}, "ground_state": {"method": "r²SCAN", "program": "our DFT code", "energy_above_hull_meV_per_atom": 166, "magnetic_order": "antiferromagnetic"}, "notes_on_the_results": {"notes": ["The remaining notes are on the crystal's structure and ground state.", "The crystal's relaxation began in space group Cmcm with 8 atoms in the primitive cell, and didn't keep that symmetry.", "Without a U, the gap in r²SCAN of a compound with moments on an open d shell can be several times too narrow."]}, "run_times": {"this_property": ["Our DFT code, r²SCAN single point with Bader charges (16 atoms, 150 k-points, spin-polarised): 29 s on 16 vCPUs (AMD EPYC)."]}}